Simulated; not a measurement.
{"formula": "PrNi5Sn", "space_group": "P6_3/mmc", "property": "electric field gradients and quadrupole couplings", "method": {"name": "r²SCAN", "program": "our DFT code", "known_error": "In our tests on 74 crystals, none a known magnet or with a U, 83 quadrupole couplings lay typically 10% from the measured ones, but small ones can be far off, and in four salts with nearly degenerate d orbitals Fe's Mössbauer splittings were mostly 1.6 to 3 times too large."}, "notes": ["The gradients are for atoms at rest. Vzz is the tensor's principal value of largest size. A coupling is the size of eQVzz/h, for the isotope's tabulated quadrupole moment Q (Stone, IAEA, INDC(NDS)-0833, 2021). A site's number counts its element's sites in the structure's order.", "Spin–orbit coupling is left out, which can move the gradients at and beside Sn. In our tests it moved some heavy elements' by next to nothing, and Bi's in Bi₂Se₃ by over half.", "The gradient at Ni1, Ni2, Ni3 and Ni4 is less sure than the known error says. In our repeats of gradients over 0.3 × 10²¹ V/m² that passed our other checks, our DFT code's and VASP's sizes differed by over a quarter at 17 of 48 sites of Ni and 12 of 44 of Ir, against 4% of all others.", "The gradients are those of the magnetic state, whose order, uneven filling of the orbitals or slight distortion can give a site a gradient or an asymmetry that the structure's symmetry forbids. Where it makes a site's atoms differ, the largest is given. An NQR line leaves out the hyperfine field of that order, which would split it.", "In our tests on five metals of lanthanides with 4f in the core, each relaxed in both codes, our DFT code's and VASP's gradients at atoms other than the lanthanide and Pt differed by up to a quarter, and small ones and their asymmetries by more.", "Any hyperfine field from the 4f moments of Pr is left out.", "The remaining notes are on the crystal's structure and ground state.", "Pr is calculated as trivalent, with its 4f electrons held in the core, so their moment and levels are left out. Its PAW file is pslibrary's, regenerated with an added f projector that was set by agreement with VASP.", "The ground state's values with spin–orbit coupling are our DFT code's without it, plus the changes that VASP finds in r²SCAN, since our DFT code can't add it with our PAW files that hold 4f electrons in the core.", "r²SCAN can give a metal moments that are too large, or that the real one lacks, and can choose the wrong order."], "caution": "Some of these results are doubtful; see the notes after them.", "values": {"sites": {"Pr1": {"Vzz_1e21_V_per_m2": null}, "Pr2": {"Vzz_1e21_V_per_m2": null}, "Ni1": {"Vzz_1e21_V_per_m2": -0.79, "asymmetry": 0.0, "Vzz_axis": "along c", "isotope": "61Ni", "quadrupole_coupling_size_MHz": 3.1, "highest_NQR_line_MHz": 1.55}, "Ni2": {"Vzz_1e21_V_per_m2": 0.95, "asymmetry": 0.0, "Vzz_axis": "along c", "isotope": "61Ni", "quadrupole_coupling_size_MHz": 3.73, "highest_NQR_line_MHz": 1.87}, "Ni3": {"Vzz_1e21_V_per_m2": -1.54, "asymmetry": 0.0, "Vzz_axis": "along c (towards a neighbouring Sn)", "isotope": "61Ni", "quadrupole_coupling_size_MHz": 6.05, "highest_NQR_line_MHz": 3.02}, "Ni4": {"Vzz_1e21_V_per_m2": -2.01, "asymmetry": 0.41, "Vzz_axis": "at right angles to c", "isotope": "61Ni", "quadrupole_coupling_size_MHz": 7.87, "highest_NQR_line_MHz": 4.05}, "Sn": {"Vzz_1e21_V_per_m2": -10.8, "asymmetry": 0.0}}}, "structure": {"cell": {"a": 4.907, "c": 19.619}, "sites": [["Pr", "2a", 0, 0, 0], ["Pr", "2c", "1/3", "2/3", 0.25], ["Ni", "2b", 0, 0, 0.25], ["Ni", "2d", "1/3", "2/3", 0.75], ["Ni", "4f", "1/3", "2/3", 0.5446], ["Ni", "12k", 0.1664, 0.3328, 0.6474], ["Sn", "4f", "1/3", "2/3", 0.0874]], "relaxed_in": "r²SCAN", "starting_structure": "a calculated one from the Materials Project"}, "ground_state": {"method": "r²SCAN", "program": "our DFT code", "energy_above_hull_meV_per_atom": 16, "magnetic_order_without_4f_moments": "antiferromagnetic", "kind_of_order_is_decided_in_this_method": false}, "notes_on_the_results": {"notes": ["In 10²¹ V/m², Vzz comes out as −1.7 (asymmetry 0.00) at Pr1 and +1.25 (asymmetry 0.00) at Pr2. That isn't given as a value, since the 4f electrons are frozen as a round shell, which leaves out their own gradient.", "By Löwdin's projections, Ni2's d orbitals hold 8.85 electrons, and dxy + dx²−y² − (dxz + dyz)/2 − dz² is +0.21, with z along the axis of Vzz; Ni3's d orbitals hold 8.92 electrons, and dxy + dx²−y² − (dxz + dyz)/2 − dz² is +0.12, with z along the axis of Vzz; Ni4's d orbitals hold 8.86 electrons, and dxy + dx²−y² − (dxz + dyz)/2 − dz² is +0.08, with z along the axis of Vzz. These counts move charge from anions to cations, so they compare only between sites with like neighbours, and to about 0.03 electron. A positive imbalance makes Vzz more positive, but uneven p orbitals, which aren't counted, often outweigh it.", "At Sn, a coarser mesh of k-points may change the gradient by up to a quarter, or by 0.04 × 10²¹ V/m² where it is small.", "The remaining notes are on the crystal's structure and ground state.", "The magnetic order is undecided, since the lowest states are too close to rank with confidence."]}, "run_times": {"this_property": ["Our DFT code, r²SCAN single point with electric field gradients, 2 runs (28 atoms, spin-polarised): 3.4 min (363 k-points) and 3.5 min (243 k-points) on 16 vCPUs (AMD EPYC).", "Our DFT code, r²SCAN single point (28 atoms, 300 k-points, spin-polarised): 3.7 min on 16 vCPUs (AMD EPYC).", "Together these used 2.8 vCPU-hours."]}}